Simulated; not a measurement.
{"formula": "Sr2MgHfS5", "space_group": "Cmc2_1", "property": "spin–orbit splittings at the band edges", "method": {"name": "r²SCAN with spin–orbit coupling", "program": "dft", "known_error": "In our tests on 11 semiconductors with no atom heavier than tellurium, r²SCAN's split-off energies were typically 5% under the measured ones (in Carrier and Wei, arXiv:cond-mat/0403409), while its gaps are usually too narrow, and its spin splittings have had only one test against measurement (Sakano et al., arXiv:1205.3005)."}, "notes": ["The bands, and so the gap, were made self-consistent with spin–orbit coupling, with no atom moved.", "Coordinates of k are in the reciprocal axes of the conventional cell.", "The remaining notes are on the crystal's structure and ground state.", "The gap in r²SCAN is typically 20 to 30% too narrow, by our tests."], "structure": {"cell": {"a": 3.923, "b": 16.845, "c": 12.875}, "sites": [["Sr", "4a", 0, 0.0937, 0], ["Sr", "4a", 0, 0.1306, 0.361], ["Mg", "4a", 0, 0.4461, 0.2183], ["Hf", "4a", 0, 0.2198, 0.6417], ["S", "4a", 0, 0.0684, 0.6105], ["S", "4a", 0, 0.2722, 0.0058], ["S", "4a", 0, 0.2992, 0.271], ["S", "4a", 0, 0.3656, 0.6694], ["S", "4a", 0, 0.4988, 0.8873]], "relaxed_in": "r²SCAN", "starting_structure": "a calculated one from the Alexandria database"}, "values": {"r²SCAN_gap_without_the_coupling_eV": 1.73, "r²SCAN_gap_with_the_coupling_eV": 1.72, "valence_top_at": "Γ", "conduction_bottom_at": "zone-boundary point k = (0, 1, 0)", "valence_spin_splitting_meV": 0, "valence_spin_splitting_coefficient_α_eV_Å": 0.05, "conduction_spin_splitting_meV": 0, "conduction_spin_splitting_coefficient_α_eV_Å": "under 0.05"}, "ground_state": {"method": "r²SCAN", "program": "dft", "energy_above_hull_meV_per_atom": 41, "magnetic_order": "none"}, "notes_on_the_results": {"notes": ["Without the coupling, neither edge is a threefold level that lies clear of the other bands, so no split-off energy is given.", "Spins at the valence edge: the band's two branches lie within 1 meV of each other. Near Γ they part by 2αk, with a linear coefficient α of 0.05 eV Å along [0 1 0] and next to nothing across it. The spins keep mostly to one axis, along [1 0 0]. Their component along it makes up 96% of their squared length, with each direction of k weighted by its splitting squared. Rashba's pattern makes up 71% of the spins' squared length, with the same weights.", "Spins at the conduction edge: the band's two branches lie within 1 meV of each other. Near the zone-boundary point k = (0, 1, 0) they have no splitting that is linear in k, or one with a coefficient under 0.05 eV Å. The fit gives about 0.013, which is too small to be resolved here."]}, "run_times": {"this_property": ["r²SCAN+SOC single point with band energies (18 atoms, 24 k-points, with a search for the band edges over many further k-points): 98 s on 16 vCPUs (AMD EPYC)."]}}